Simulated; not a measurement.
{"formula": "Li2ReF6", "space_group": "P4_2/mnm", "property": "orbital make-up of the electronic states", "method": {"name": "r²SCAN, with Löwdin's projections of the states", "program": "our DFT code", "known_error": "In our tests on 61 crystals, our DFT code and VASP agreed within 0.05 eV on a centre and 1 point on a share nine times in ten, but another choice of orbitals often changes a share by 10 to 60% of itself, and typically moves a centre by 0.1 eV, or by 0.3 for an early metal's d and 0.7 for a metal's p."}, "notes": ["Our DFT code projects the states on free atoms' orbitals, made orthogonal by Löwdin's method, and our own script averages over energy, so counts and shares are approximate.", "A shell's centre is the mean energy of the middle 80% of its filled states, over all its element's atoms, and its marks are the means around their 10% and 90% points. Its count includes its share of the bonds, so a formally empty shell has one too.", "What a shell has below the lowest energy that is counted, as in the 2s bands of N, O and F, is left out, so its count can be short.", "Energies are from the valence-band top, and states are counted down to −12 eV. A shell may have gaps between its marks, so its centre is a mean and needn't be a level. Weight in a distant band can pull a mark far out, and the centre too.", "The shares of the highest filled and the lowest empty state are means over any states that are degenerate with them. Those within 0.3 eV can differ, since a flatter band nearby can outweigh that state.", "The rest of the states lies in shells that aren't named, such as most elements' outer s, or in no orbital, as between the atoms. Most metals' empty p shells aren't projected on, so their neighbours' counts and shares take in part of that weight.", "These states are calculated without spin–orbit coupling, which would split Re 5d.", "The remaining notes are on the crystal's structure and ground state.", "With spin–orbit coupling a gap in r²SCAN is usually too narrow, so it needn't be nearer the real one than the gap without.", "The magnetic orders were compared without spin–orbit coupling, which is strong on Re, and can change which is lowest.", "r²SCAN can choose the wrong magnetic order, or give one to a crystal that really has none."], "caution": "The crystal's structure or ground state is in some doubt; see the notes after the results.", "structure": {"cell": {"a": 4.661, "c": 9.137}, "sites": [["Li", "4e", 0, 0, 0.3376], ["Re", "2a", 0, 0, 0], ["F", "4f", 0.2979, 0.2979, 0], ["F", "8j", 0.3048, 0.3048, 0.3378]], "relaxed_in": "r²SCAN", "starting_structure": "a calculated one from the Open Quantum Materials Database"}, "values": {"filled_shells": {"Re 5d": {"electrons_per_atom": 4.3, "centre_eV": -3.52, "lower_mark_eV": -7.4, "upper_mark_eV": -0.1}, "F 2p": {"electrons_per_atom": 5.6, "centre_eV": -5.26, "lower_mark_eV": -7.1, "upper_mark_eV": -4.0}}, "shares_within_0.3_eV_of_the_valence_band_top_percent": {"Re 5d": 69, "F 2p": 29, "the rest": 2}, "shares_within_0.3_eV_of_the_conduction_band_bottom_percent": {"Re 5d": 82, "F 2p": 16, "the rest": 2}, "shares_of_the_highest_filled_state_percent": {"Re 5d": 67, "F 2p": 32, "the rest": 1}, "shares_of_the_lowest_empty_state_percent": {"Re 5d": 82, "F 2p": 16, "the rest": 3}}, "ground_state": {"method": "r²SCAN", "program": "our DFT code", "energy_above_hull_meV_per_atom": 0, "magnetic_order": "antiferromagnetic"}, "notes_on_the_results": {"notes": ["The remaining notes are on the crystal's structure and ground state.", "Without a U, the gap in r²SCAN of a compound with moments on an open d shell can be several times too narrow."]}, "run_times": {"this_property": ["Our DFT code, r²SCAN single point with density of states (18 atoms, 108 k-points, 864-point k-mesh for the density of states, spin-polarised): 44 s on 16 vCPUs (Intel Xeon)."]}}